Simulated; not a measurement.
{"formula": "Ca6Zn5Ga", "space_group": "Cmmm", "property": "electric field gradients and quadrupole couplings", "method": {"name": "r²SCAN", "program": "dft", "known_error": "In our tests on 74 crystals, 83 quadrupole couplings of various elements lay typically 10% from the measured ones, and within 25% four times in five, though small ones can be far off."}, "notes": ["The gradients are for atoms at rest. Vzz is the tensor's principal value of largest size. A coupling is the size of eQVzz/h, for the isotope's tabulated quadrupole moment Q (Stone, IAEA, INDC(NDS)-0833, 2021). A site's number counts its element's sites in the structure's order."], "caution": "Some of these results are doubtful; see the notes after them.", "values": {"sites": {"Ca1": {"Vzz_1e21_V_per_m2": 0.33, "asymmetry": 0.49, "isotope": "43Ca", "quadrupole_coupling_size_MHz": 0.327, "highest_NQR_line_MHz": 0.068}, "Ca2": {"Vzz_1e21_V_per_m2": -0.53, "asymmetry": 0.21, "isotope": "43Ca", "quadrupole_coupling_size_MHz": 0.521, "highest_NQR_line_MHz": 0.111}, "Zn1": {"Vzz_1e21_V_per_m2": 0.94, "asymmetry": 0.56, "isotope": "67Zn", "quadrupole_coupling_size_MHz": 2.77, "highest_NQR_line_MHz": 0.787}, "Zn2": {"Vzz_1e21_V_per_m2": null}, "Zn3": {"Vzz_1e21_V_per_m2": -1.07, "asymmetry": 0.38, "isotope": "67Zn", "quadrupole_coupling_size_MHz": 3.17, "highest_NQR_line_MHz": 0.924}, "Ga": {"Vzz_1e21_V_per_m2": -0.8, "asymmetry": 0.09, "Vzz_axis": "along c", "isotope": "69Ga", "quadrupole_coupling_size_MHz": 3.33, "highest_NQR_line_MHz": 1.67}}}, "structure": {"cell": {"a": 5.146, "b": 15.47, "c": 7.348}, "sites": [["Ca", "4k", 0, 0, 0.2498], ["Ca", "8n", 0, 0.3337, 0.2497], ["Zn", "2b", 0.5, 0, 0], ["Zn", "4i", 0, 0.1673, 0], ["Zn", "4j", 0, 0.1653, 0.5], ["Ga", "2c", 0.5, 0, 0.5]], "relaxed_in": "r²SCAN", "starting_structure": "a calculated one from the Alexandria database"}, "ground_state": {"method": "r²SCAN", "program": "dft", "energy_above_hull_meV_per_atom": 32, "magnetic_order": "none"}, "notes_on_the_results": {"notes": ["In 10²¹ V/m², Vzz comes out as −0.1 (asymmetry 0.53) at Zn2. That isn't given as a value, since it changes much with the k-points.", "At Ga, a coarser mesh of k-points changes the gradient by 13%.", "By Löwdin's projections, Ga's p orbital along the axis of Vzz holds 0.98 electrons, and the two across it 0.99 each on average. These counts move charge from anions to cations, so they compare only between sites with like neighbours, and to about 0.03 electron. In our tests an imbalance of under 0.2 electron followed the gradient poorly.", "At Ca1, Ca2, Zn1 and Zn3, a coarser mesh of k-points may change the gradient by up to a quarter, or by 0.04 × 10²¹ V/m² where it is small."]}, "run_times": {"this_property": ["r²SCAN single point with electric field gradients, 2 runs (12 atoms): 11 s (320 k-points) and 17 s (648 k-points) on 16 vCPUs (AMD EPYC).", "r²SCAN single point (12 atoms, 320 k-points): 13 s on 16 vCPUs (AMD EPYC).", "Together these used 11 vCPU-minutes."]}}